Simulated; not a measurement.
{"formula": "Sc3Pd2Al", "space_group": "P4/mmm", "property": "electric field gradients and quadrupole couplings", "method": {"name": "r²SCAN", "program": "our DFT code", "known_error": "In our tests on 74 crystals, 83 quadrupole couplings of various elements lay typically 10% from the measured ones, and within 25% four times in five, though small ones can be far off."}, "notes": ["The gradients are for atoms at rest. Vzz is the tensor's principal value of largest size. A coupling is the size of eQVzz/h, for the isotope's tabulated quadrupole moment Q (Stone, IAEA, INDC(NDS)-0833, 2021). A site's number counts its element's sites in the structure's order.", "The gradient at Pd is what is left of large parts that cancel. In our repeats of gradients over 0.3 × 10²¹ V/m² that passed our other checks, our DFT code's and VASP's sizes differed by over a quarter at 3 of 36 sites of Pd and 12 of 55 of Pt."], "caution": "Some of these results are doubtful; see the notes after them.", "values": {"sites": {"Sc1": {"Vzz_1e21_V_per_m2": -0.08, "asymmetry": 0.0, "isotope": "45Sc", "quadrupole_coupling_size_MHz": 0.447, "highest_NQR_line_MHz": 0.096}, "Sc2": {"Vzz_1e21_V_per_m2": 0.58, "asymmetry": 0.0, "isotope": "45Sc", "quadrupole_coupling_size_MHz": 3.09, "highest_NQR_line_MHz": 0.663}, "Pd": {"Vzz_1e21_V_per_m2": -0.85, "asymmetry": 0.0, "isotope": "105Pd", "quadrupole_coupling_size_MHz": 13.5, "highest_NQR_line_MHz": 4.06}, "Al": {"Vzz_1e21_V_per_m2": -0.73, "asymmetry": 0.0, "Vzz_axis": "along c", "isotope": "27Al", "quadrupole_coupling_size_MHz": 2.6, "highest_NQR_line_MHz": 0.78}}}, "structure": {"cell": {"a": 3.324, "c": 9.999}, "sites": [["Sc", "1a", 0, 0, 0], ["Sc", "2g", 0, 0, 0.3229], ["Pd", "2h", 0.5, 0.5, 0.1672], ["Al", "1d", 0.5, 0.5, 0.5]], "relaxed_in": "r²SCAN", "starting_structure": "a calculated one from the Alexandria database"}, "ground_state": {"method": "r²SCAN", "program": "our DFT code", "energy_above_hull_meV_per_atom": 22, "magnetic_order": "none"}, "notes_on_the_results": {"notes": ["By Löwdin's projections, Al's p orbital along the axis of Vzz holds 0.99 electrons, and the two across it 0.84 each on average. These counts move charge from anions to cations, so they compare only between sites with like neighbours, and to about 0.03 electron. In our tests an imbalance of under 0.2 electron followed the gradient poorly.", "At Sc1, Sc2 and Pd, a coarser mesh of k-points may change the gradient by up to a quarter, or by 0.04 × 10²¹ V/m² where it is small."]}, "run_times": {"this_property": ["Our DFT code, r²SCAN single point with electric field gradients (6 atoms, 3,610 k-points): 11 s on 16 vCPUs (AMD EPYC).", "Our DFT code, r²SCAN single point with electric field gradients (6 atoms, 1,800 k-points): 14 s on 4 vCPUs (AMD EPYC).", "Our DFT code, r²SCAN single point (6 atoms, 768 k-points): 15 s on 4 vCPUs (AMD EPYC).", "Together these used 4.9 vCPU-minutes."]}}